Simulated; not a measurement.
{"formula": "MoCrCo", "space_group": "Imma", "property": "plasma frequency and Fermi velocity", "method": {"name": "r²SCAN", "program": "The DFT code and BoltzTraP2 26.3.1", "known_error": "In our tests on 28 metals, its plasma frequencies missed the measured ones by 13% in the median and were mostly too high, most of all in the magnets Fe and FeSn, at 1.7 and 2.6 times the measured."}, "notes": ["BoltzTraP2 interpolated the bands from 3802 irreducible k-points. The sums over the Fermi surface are at 300 K, without spin–orbit coupling. The plasma frequency is Drude's, unscreened. All electrons are taken to have one mean free path λ, which isn't calculated. Correlations that make electrons heavier are left out.", "These are the figures of the magnetic order that is given, and can change much with that order.", "The remaining notes are on the crystal's structure and ground state.", "r²SCAN puts the magnetic metals Cr, Fe and Co too low in energy beside many of their compounds, so one that has been made can seem unstable, most of all where that element is among its competing phases.", "r²SCAN can give a metal moments that are too large, or that the real one lacks, and can choose the wrong order."], "caution": "The crystal's structure or ground state is in some doubt; see the notes after the results.", "values": {"plasma_frequency_eV": 3.21, "rms_fermi_velocity_1e5_m_per_s": 2.78, "resistivity_times_mean_free_path_1e-16_ohm_m2": 14.3, "lowest_plasma_frequency_eV": 3.04, "highest_plasma_frequency_eV": 3.36, "resistivity_times_mean_free_path_along_best_axis_1e-16_ohm_m2": 13.2, "resistivity_times_mean_free_path_along_worst_axis_1e-16_ohm_m2": 15.7}, "structure": {"cell": {"a": 4.615, "b": 4.839, "c": 6.707}, "sites": [["Mo", "4e", 0, 0.25, 0.6253], ["Cr", "4c", 0.25, 0.25, 0.25], ["Co", "4a", 0, 0, 0]], "relaxed_in": "r²SCAN", "starting_structure": "a calculated one from the Alexandria database"}, "ground_state": {"method": "r²SCAN", "program": "dft", "energy_above_hull_meV_per_atom": 171, "magnetic_order": "antiferromagnetic"}, "notes_on_the_results": {"notes": ["The plasma frequency is 3.36 eV along c, 3.23 along b and 3.04 along a, with a root mean square of 3.21. On their own k-mesh, these sums have 0.64 states per eV and atom at the Fermi level.", "The resistivity times λ is 13.2 × 10⁻¹⁶ Ω m² along c, 14.2 along b and 15.7 along a, with a harmonic mean of 14.3.", "The remaining notes are on the crystal's structure and ground state.", "In its magnetic order, a distortion strains the crystal by up to 0.3%, which is averaged out in the structure that is given."]}, "run_times": {"this_property": ["r²SCAN single point with band energies, 10 runs (6 atoms, 1,210 k-points, spin-polarised): from 35 s (bands at 504 k-points) to 40 s (bands at 320 k-points) on 16 vCPUs (AMD EPYC), summing to 6.2 min.", "BoltzTraP2, band interpolation and Boltzmann transport, 2 runs (6 atoms, 12 bands): 7 s (504 irreducible k-points) and 12 s (1,376 irreducible k-points) on 4 vCPUs (Intel Xeon).", "BoltzTraP2, band interpolation and Boltzmann transport (6 atoms, 12 bands, 3,802 irreducible k-points): 43 s on 32 vCPUs (AMD EPYC).", "Together these used 2.1 vCPU-hours."]}}